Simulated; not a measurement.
{"formula": "Na2SrMg(PO4)2", "space_group": "P2_1/c", "property": "electric field gradients and quadrupole couplings", "method": {"name": "r²SCAN", "program": "dft", "known_error": "In our tests on 74 crystals, 83 quadrupole couplings of various elements lay typically 10% from the measured ones, and within 25% four times in five, though small ones can be far off."}, "notes": ["The gradients are for atoms at rest. Vzz is the tensor's principal value of largest size. A coupling is the size of eQVzz/h, for the isotope's tabulated quadrupole moment Q (Stone, IAEA, INDC(NDS)-0833, 2021). A site's number counts its element's sites in the structure's order.", "The remaining notes are on the crystal's structure and ground state.", "The gap in r²SCAN is typically 20 to 30% too narrow, by our tests."], "caution": "Some of these results are doubtful; see the notes after them.", "structure": {"cell": {"a": 13.449, "b": 5.253, "c": 9.163, "beta": 90}, "sites": [["Na", "4e", 0.0884, 0.0115, 0.6546], ["Na", "4e", 0.4117, 0.514, 0.8231], ["Sr", "4e", 0.2503, 0.0413, 0.9684], ["Mg", "2a", 0, 0, 0], ["Mg", "2b", 0.5, 0, 0], ["P", "4e", 0.133, 0.522, 0.8223], ["P", "4e", 0.3673, 0.5101, 0.1557], ["O", "4e", 0.0805, 0.2008, 0.4023], ["O", "4e", 0.0879, 0.7268, 0.3791], ["O", "4e", 0.111, 0.503, 0.6572], ["O", "4e", 0.244, 0.5163, 0.8541], ["O", "4e", 0.2569, 0.0379, 0.6795], ["O", "4e", 0.3877, 0.7276, 0.5855], ["O", "4e", 0.4119, 0.1985, 0.5565], ["O", "4e", 0.4216, 0.5026, 0.305]], "relaxed_in": "r²SCAN", "starting_structure": "a calculated one from the Materials Project"}, "values": {"sites": {"Na1": {"Vzz_1e21_V_per_m2": 0.96, "asymmetry": 0.15, "Vzz_axis": "at 80° to its shortest bond (to O)", "isotope": "23Na", "quadrupole_coupling_size_MHz": 2.4, "highest_NQR_line_MHz": 1.21}, "Na2": {"Vzz_1e21_V_per_m2": 1.06, "asymmetry": 0.5, "Vzz_axis": "at 86° to its shortest bond (to O)", "isotope": "23Na", "quadrupole_coupling_size_MHz": 2.67, "highest_NQR_line_MHz": 1.39}, "Sr": {"Vzz_1e21_V_per_m2": 3.37, "asymmetry": 0.97, "isotope": "87Sr", "quadrupole_coupling_size_MHz": 24.9, "highest_NQR_line_MHz": 3.81}, "Mg1": {"Vzz_1e21_V_per_m2": 1.08, "asymmetry": 0.87, "isotope": "25Mg", "quadrupole_coupling_size_MHz": 5.2, "highest_NQR_line_MHz": 1.41}, "Mg2": {"Vzz_1e21_V_per_m2": 0.45, "asymmetry": 0.73, "isotope": "25Mg", "quadrupole_coupling_size_MHz": 2.16, "highest_NQR_line_MHz": 0.598}, "P1": {"Vzz_1e21_V_per_m2": -1.94, "asymmetry": 0.38}, "P2": {"Vzz_1e21_V_per_m2": -1.9, "asymmetry": 0.4}, "O1": {"Vzz_1e21_V_per_m2": 8.62, "asymmetry": 0.07, "isotope": "17O", "quadrupole_coupling_size_MHz": 5.34, "highest_NQR_line_MHz": 1.6}, "O2": {"Vzz_1e21_V_per_m2": 8.33, "asymmetry": 0.1, "isotope": "17O", "quadrupole_coupling_size_MHz": 5.16, "highest_NQR_line_MHz": 1.54}, "O3": {"Vzz_1e21_V_per_m2": 8.7, "asymmetry": 0.02, "isotope": "17O", "quadrupole_coupling_size_MHz": 5.39, "highest_NQR_line_MHz": 1.62}, "O4": {"Vzz_1e21_V_per_m2": 8.03, "asymmetry": 0.19, "isotope": "17O", "quadrupole_coupling_size_MHz": 4.97, "highest_NQR_line_MHz": 1.48}, "O5": {"Vzz_1e21_V_per_m2": 8.13, "asymmetry": 0.13, "isotope": "17O", "quadrupole_coupling_size_MHz": 5.03, "highest_NQR_line_MHz": 1.51}, "O6": {"Vzz_1e21_V_per_m2": 8.72, "asymmetry": 0.07, "isotope": "17O", "quadrupole_coupling_size_MHz": 5.4, "highest_NQR_line_MHz": 1.62}, "O7": {"Vzz_1e21_V_per_m2": 8.59, "asymmetry": 0.1, "isotope": "17O", "quadrupole_coupling_size_MHz": 5.32, "highest_NQR_line_MHz": 1.59}, "O8": {"Vzz_1e21_V_per_m2": 8.54, "asymmetry": 0.06, "isotope": "17O", "quadrupole_coupling_size_MHz": 5.29, "highest_NQR_line_MHz": 1.58}}}, "ground_state": {"method": "r²SCAN", "program": "dft", "energy_above_hull_meV_per_atom": 0, "magnetic_order": "none"}, "notes_on_the_results": {"notes": ["Where the asymmetry is near 1, Vzz's sign and axis say little."]}, "run_times": {"this_property": ["r²SCAN single point with electric field gradients (56 atoms, 60 k-points): 11 s on 16 vCPUs (AMD EPYC)."]}}